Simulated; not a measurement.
{"formula": "Ba2Au4InBi3", "space_group": "P-4m2", "property": "relaxed structure and formation energy", "method": {"name": "r²SCAN+rVV10", "program": "our DFT code"}, "notes": ["A learned potential took the relaxation's first steps, and DFT finished it. No distortion of lower symmetry was looked for, except any that an order of spins or orbitals brings, so the crystal may be unstable against one.", "The values with spin–orbit coupling rest on a further run, with no atom moved. All the others leave it out. In our tests on six compounds, our DFT code and VASP differed by 0.01 eV per atom on average in the coupling's effect on the formation energy.", "The hull is built from a list of measured and predicted phases of these elements, in the same method. Most of those were relaxed by a learned potential and then loosely by DFT, which in a few left the potential's cell as it was.", "In our tests the cohesive energies of 22 transition metals missed by 0.4 eV per atom on average, and a compound carries its elements' errors in proportion.", "Without spin–orbit coupling, which lowers free atoms of Tl, Pb, Bi and Po, the cohesive energy is too high.", "The states at the Fermi level are averaged over about 0.1 eV.", "A label such as Au1 counts that element's sites, in the structure's order.", "The formation energy is relative to bcc Ba, fcc Au, fcc In and rhombohedral Bi.", "Our list of phases has no other structure of this formula, so none was compared."], "values": {"formation_energy_eV_per_atom": -0.571, "energy_above_hull_meV_per_atom": 42, "cohesive_energy_eV_per_atom": 3.57, "band_gap_eV": 0.0, "states_at_fermi_level_per_eV_per_atom": 0.33, "unenhanced_sommerfeld_coefficient_mJ_per_K2_per_mol_of_atoms": 0.79, "density_g_per_cm3": 10.76, "volume_Å3_per_atom": 27.84, "magnetic_order": "none", "formation_energy_with_spin_orbit_eV_per_atom": -0.552, "band_gap_with_spin_orbit_eV": 0.0, "states_at_fermi_level_with_spin_orbit_per_eV_per_atom": 0.35, "dimensions_of_bonding": 3, "is_polar": false, "nearest_neighbours_Å": {"Au–Bi": 2.79, "Au–In": 2.85, "Ba–Au": 3.66}, "neighbours": {"Ba": "8 Au (4 at 3.66 and 4 at 3.84 Å), 6 Bi (4 at 3.71 and 2 at 3.88 Å) and 2 In at 3.88 Å [1 more Bi at 4.17 Å]", "Au1 and Au2": "4 Bi at 2.88 Å, 4 Au at 3.50 Å and 4 Ba at 3.66 Å", "Au3": "3 Bi (1 at 2.79 and 2 at 2.85 Å), 2 In at 2.85 Å and 4 Ba at 3.84 Å", "In": "4 Au at 2.85 Å, 4 Bi at 3.50 Å and 4 Ba at 3.88 Å [distorted cuboctahedron]", "Bi1": "4 Au at 2.85 Å, 4 In at 3.50 Å and 4 Ba at 3.88 Å [distorted cuboctahedron]", "Bi2": "5 Au (1 at 2.79 and 4 at 2.88 Å) and 4 Ba at 3.71 Å [1 more Ba at 4.17 Å]"}, "lowest_mixture_of_other_formulas": [{"formula": "BaAu2Bi2", "space_group": "P2_1/m", "share_of_atoms": 0.5, "formation_energy_eV_per_atom": -0.57, "structure_is_by_analogy": true}, {"formula": "BaAuBi", "space_group": "P6_3/mmc", "share_of_atoms": 0.3, "formation_energy_eV_per_atom": -0.918}, {"formula": "AuIn", "space_group": "Cmcm", "share_of_atoms": 0.2, "formation_energy_eV_per_atom": -0.265, "structure_is_from": "OQMD"}], "energy_above_that_mixture_meV_per_atom": 42}, "structure": {"cell": {"a": 4.951, "c": 11.356}, "sites": [["Ba", "2g", 0, 0.5, 0.2371], ["Au", "1a", 0, 0, 0], ["Au", "1b", 0.5, 0.5, 0], ["Au", "2g", 0, 0.5, 0.6248], ["In", "1c", 0.5, 0.5, 0.5], ["Bi", "1d", 0, 0, 0.5], ["Bi", "2g", 0, 0.5, 0.8701]], "relaxed_in": "r²SCAN+rVV10", "before_relaxation": {"source": "a calculated one from the Alexandria database", "space_group": "P-4m2", "cell": {"a": 5.028, "c": 11.6}, "sites": [["Ba", "2g", 0, 0.5, 0.2378], ["Au", "1a", 0, 0, 0], ["Au", "1b", 0.5, 0.5, 0], ["Au", "2g", 0, 0.5, 0.6261], ["In", "1c", 0.5, 0.5, 0.5], ["Bi", "1d", 0, 0, 0.5], ["Bi", "2g", 0, 0.5, 0.8697]]}}, "notes_on_the_results": {"notes": ["No lower state came from starting with parallel or opposed spins."], "on_the_method": {"known_error": "On compounds with a large volume per atom in our tests, it missed measured formation enthalpies by 0.06 eV per atom and volumes by 1.7% on average. Its competing phases and elements may have used any of our builds. Put on one zero, their energies agreed within 0.13 meV per atom in nine of ten, but about one magnetic run in fifty ended in another state."}}, "run_times": {"relaxation_and_ground_state": ["The learned potential PET-MAD, first guess at the structure, which DFT may not use (10 atoms): 11 s on 4 vCPUs (AMD EPYC).", "Our DFT code, r²SCAN+rVV10 single point, 9 runs (10 atoms): from 8 s (150 k-points, light settings) to 20 s (294 k-points) on 4 vCPUs (AMD EPYC), summing to 2.1 min.", "Our DFT code, r²SCAN+rVV10 single point, 4 runs (spin-polarised, light settings): from 9 s (10 atoms, 147 k-points) to 33 s (20 atoms, 75 k-points) on 16 vCPUs (AMD EPYC), summing to 81 s.", "Our DFT code, r²SCAN+rVV10 relaxation (10 atoms, 128 k-points, 5 steps): 14 s on 16 vCPUs (AMD EPYC).", "Our DFT code, r²SCAN+rVV10 single point with band energies (10 atoms, 192 k-points, bands at 102 k-points): 21 s on 16 vCPUs (AMD EPYC).", "Our DFT code, r²SCAN+rVV10 single point with density of states (10 atoms, 64 k-points, 512-point k-mesh for the density of states): 11 s on 16 vCPUs (AMD EPYC).", "Our DFT code, r²SCAN+rVV10+SOC single point with density of states (10 atoms, 64 k-points, 512-point k-mesh for the density of states): 34 s on 16 vCPUs (AMD EPYC).", "Together these used 52 vCPU-minutes."]}}